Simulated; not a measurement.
{"material": "amorphous Zr₆₃Ti₂₇Al₁₀", "family": "amorphous metals", "design": {"base": "Zr", "second": "Al", "second_percent": 10, "third": "Ti", "third_percent": 27, "fourth": null, "fourth_percent": 0}, "nominal_atomic_percent": {"Al": 10.0, "Ti": 27.0, "Zr": 63.0}, "method": "One cell of this glass, which learned potentials quenched from the melt and DFT then relaxed. One cell's values scatter about the glass's. So fast a quench leaves more disorder than a real glass has, and the composition may really crystallise or unmix. VASP then calculated the cells in r²SCAN at one k-point, without spin. A cell counts as relaxed if no force is over 0.15 eV/Å. For the moduli, our DFT code relaxed the atoms of this cell further, to a tolerance of 0.01 eV/Å, in r²SCAN at one k-point, at VASP's volume and with spin treated as in VASP. No atom moved by more than 0.03 Å. Our DFT code then relaxed the atoms again under each of six strains, at ±1%. A cell gives no moduli if an atom then moves by over 0.15 Å. One k-point is coarse for a metal, so a finer mesh could move the moduli either way. The moduli are Voigt's averages, an upper bound. Neighbours are counted within the mean of their solid-angle shells, and their means are over the atoms. The mean bond length is over all those pairs. The check against measurements used each kind of bond's median instead, and not this mean. The formation energy is from the elements' crystals and molecules, whose runs had their own cutoff and k-meshes, with no correction.", "check_against_measurements": {"summary": "Against measurements on amorphous metals, this method's mean error, and its root-mean-square error in a change, were: density 3% high and 9% (31 cases); Young's modulus 9% low and 17% (58 cases, and 2 with no value). Over amorphous materials of all sorts, they were 1% high and 2% for 50 bond lengths, and 1% high and 13% for 53 coordination numbers. No formation energy or thermal conductivity was compared. Magnetisations were compared almost only for alloys rich in Fe, Co and Ni. The spins start parallel, so a dilute alloy can keep a moment here and really be no ferromagnet, as Co₄₅Y₅₅ did, with 0.12 T. Moduli for which DFT relaxed the atoms under strain, as here, weren't compared with measurements. In those that were, a learned potential proposed how the atoms shift, which relaxes them less fully, and so gives stiffer values. So this record's method is probably further below measured moduli, on average, than that comparison shows.", "properties": {"density": {"bar": "missed, with an error in a change of 9%, against a bar of 5.5% and 80% for predicting no change", "least_change_taken_as_resolved": "10%"}, "Young's modulus": {"bar": "unchecked", "least_change_taken_as_resolved": "22%"}}}, "atoms_in_the_cell": {"Al": 10, "Ti": 27, "Zr": 63}, "density_g_per_cm3": 5.788, "youngs_modulus_gpa": 69.7, "mean_coordination": 11.98, "mean_bond_length_angstrom": 3.121, "formation_energy_ev_per_atom": 0.027, "bulk_modulus_gpa": 94.522, "shear_modulus_gpa": 25.307, "failures": [], "structure_from_the_learned_potential": {"cubic_cell_side_angstrom": 12.804, "positions_angstrom": {"Al": [[1.504, 0.138, 7.595], [6.004, 11.414, 3.034], [8.613, 0.772, 12.544], [0.208, 6.44, 10.121], [10.641, 8.162, 3.533], [10.751, 3.021, 6.39], [6.935, 1.189, 8.137], [0.842, 6.05, 4.726], [6.535, 7.143, 12.544], [2.507, 10.438, 11.89]], "Ti": [[10.201, 11.186, 11.66], [3.678, 9.815, 3.768], [3.156, 4.647, 5.571], [1.567, 0.716, 10.462], [4.767, 5.535, 1.189], [8.733, 5.422, 12.587], [0.366, 4.608, 7.191], [8.238, 1.509, 5.73], [4.144, 2.843, 1.365], [6.305, 1.589, 10.904], [5.662, 2.844, 6.186], [4.258, 10.709, 1.048], [11.512, 11.05, 3.815], [2.94, 0.318, 0.077], [12.478, 2.092, 8.388], [2.859, 2.477, 3.744], [3.586, 0.893, 5.803], [8.067, 0.471, 2.923], [2.719, 11.169, 9.367], [3.797, 7.958, 0.501], [5.199, 4.065, 3.551], [5.77, 1.564, 3.658], [4.818, 12.087, 11.178], [6.265, 4.272, 11.911], [7.25, 5.837, 2.179], [2.613, 4.841, 2.759], [2.402, 7.565, 2.842]], "Zr": [[7.883, 11.966, 10.266], [2.47, 8.397, 9.691], [11.423, 1.652, 11.299], [10.13, 7.105, 8.566], [7.483, 6.081, 9.849], [8.297, 4.105, 7.508], [11.423, 12.637, 6.418], [1.164, 2.639, 0.489], [1.224, 11.884, 4.88], [9.691, 1.276, 8.641], [0.097, 7.372, 7.373], [11.746, 4.665, 12.359], [1.084, 3.666, 10.237], [0.132, 12.034, 12.597], [0.496, 10.2, 7.436], [10.595, 2.46, 1.203], [8.612, 3.157, 10.847], [2.814, 5.71, 8.419], [7.511, 10.856, 0.426], [9.97, 5.415, 2.371], [8.171, 7.141, 4.665], [10.851, 5.897, 5.548], [6.099, 9.38, 5.482], [1.417, 10.389, 1.982], [10.294, 12.167, 1.54], [4.392, 6.263, 10.895], [12.455, 3.85, 3.306], [7.489, 3.034, 1.428], [8.327, 3.923, 4.407], [10.158, 10.168, 8.832], [7.802, 8.546, 7.753], [12.657, 9.549, 10.425], [8.57, 11.683, 6.782], [6.056, 12.443, 5.667], [5.761, 10.987, 8.47], [10.51, 1.455, 3.949], [4.945, 8.029, 8.235], [10.894, 4.377, 9.238], [0.282, 0.791, 2.585], [1.02, 8.122, 12.548], [11.45, 9.499, 1.067], [8.663, 10.413, 3.749], [2.866, 7.716, 5.949], [5.511, 3.815, 9.062], [5.955, 5.757, 6.68], [10.485, 9.153, 6.101], [5.202, 9.363, 11.162], [3.731, 2.852, 11.341], [0.48, 8.893, 4.535], [2.072, 5.411, 12.656], [6.139, 8.658, 2.228], [5.823, 0.523, 0.798], [10.833, 7.373, 11.746], [8.333, 8.884, 10.859], [0.653, 2.176, 5.55], [8.844, 8.144, 1.254], [4.186, 0.784, 8.823], [12.629, 6.614, 2.006], [2.688, 2.859, 7.74], [4.948, 6.753, 4.004], [3.388, 12.665, 2.98], [3.427, 10.713, 6.594], [12.006, 12.276, 9.403]]}}, "structure_relaxed_by_dft": {"cubic_cell_side_angstrom": 12.8, "positions_angstrom": {"Al": [[1.436, 0.197, 7.6], [5.958, 11.387, 3.04], [8.672, 0.737, 12.402], [0.417, 6.343, 10.143], [10.573, 8.121, 3.517], [10.761, 3.015, 6.46], [6.862, 1.225, 8.111], [0.811, 6.033, 4.801], [6.576, 7.126, 12.567], [2.508, 10.491, 11.845]], "Ti": [[10.232, 11.115, 11.64], [3.6, 9.77, 3.74], [3.164, 4.667, 5.546], [1.557, 0.684, 10.451], [4.657, 5.485, 1.288], [8.858, 5.343, 12.556], [0.359, 4.65, 7.27], [8.263, 1.565, 5.807], [4.299, 2.769, 1.346], [6.339, 1.58, 10.857], [5.63, 2.925, 6.162], [4.2, 10.666, 1.051], [11.489, 11.078, 3.773], [3.004, 0.337, 0.044], [12.371, 2.167, 8.53], [2.94, 2.494, 3.722], [3.588, 0.942, 5.786], [8.044, 0.477, 3.077], [2.7, 11.184, 9.302], [3.902, 7.925, 0.568], [5.299, 4.133, 3.576], [5.782, 1.623, 3.628], [4.787, 12.098, 11.127], [6.313, 4.353, 11.926], [7.183, 5.753, 2.142], [2.421, 4.781, 2.753], [2.341, 7.501, 2.9]], "Zr": [[7.834, 11.838, 10.246], [2.485, 8.417, 9.669], [11.523, 1.578, 11.401], [9.901, 7.083, 8.352], [7.53, 6.077, 9.866], [8.238, 3.996, 7.534], [11.412, 12.603, 6.496], [1.307, 2.663, 0.541], [1.18, 11.893, 4.86], [9.623, 1.208, 8.68], [12.677, 7.48, 7.522], [11.892, 4.59, 12.346], [1.242, 3.567, 10.257], [0.135, 11.968, 12.658], [0.541, 10.186, 7.447], [10.545, 2.514, 1.191], [8.746, 3.149, 10.84], [2.859, 5.695, 8.395], [7.586, 10.777, 0.391], [9.942, 5.412, 2.332], [8.093, 7.122, 4.641], [10.819, 5.884, 5.528], [6.011, 9.385, 5.436], [1.347, 10.355, 2.033], [10.261, 12.211, 1.527], [4.521, 6.374, 10.809], [12.343, 3.861, 3.348], [7.483, 2.957, 1.335], [8.343, 3.858, 4.341], [10.242, 10.134, 8.725], [7.705, 8.713, 7.741], [12.663, 9.514, 10.406], [8.506, 11.722, 6.82], [6.068, 12.502, 5.649], [5.634, 11.071, 8.472], [10.536, 1.359, 3.989], [4.866, 8.076, 8.183], [10.9, 4.607, 9.257], [0.206, 0.837, 2.593], [1.08, 8.134, 12.563], [11.43, 9.445, 1.024], [8.636, 10.377, 3.7], [2.756, 7.778, 6.004], [5.483, 3.841, 9.024], [6.004, 5.801, 6.733], [10.398, 9.164, 6.062], [5.261, 9.402, 11.251], [3.853, 2.87, 11.34], [0.398, 8.873, 4.561], [2.207, 5.416, 12.551], [6.241, 8.656, 2.287], [5.88, 0.378, 0.757], [10.93, 7.237, 11.633], [8.381, 8.852, 10.867], [0.662, 2.245, 5.552], [8.882, 8.089, 1.171], [4.111, 0.848, 8.845], [12.643, 6.603, 2.004], [2.643, 2.88, 7.686], [4.911, 6.815, 4.07], [3.336, 12.69, 2.975], [3.448, 10.768, 6.526], [11.982, 12.272, 9.459]]}}, "run_times": ["melt and quench on the learned potential PET-MAD-S 1.6, 6 runs (100 atoms): 5,993 to 9,766 s each on 4 vCPUs (AMD EPYC, Intel Xeon).", "tight r²SCAN relaxation in our DFT code, 6 runs (100 atoms): 39 to 129 s each on 16 vCPUs (AMD EPYC, Intel Xeon).", "r²SCAN relaxations in our DFT code at a strain of each sign, 15 runs (100 atoms): 70 to 167 s each on 16 vCPUs (AMD EPYC, Intel Xeon)."]}